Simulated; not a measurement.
{"formula": "CaTa4O11", "space_group": "P6_322", "property": "the electronic and static permittivities, Born charges and optical vibrations at Γ", "method": {"name": "the dielectric response, starting from the crystal as relaxed in B3LYP", "program": "our DFT code", "run_in": "B3LYP", "as_run": ["Our DFT code calculated the response to a field and the vibrations at Γ by perturbation theory in B3LYP, for the relaxed crystal. The force constants come from a coarser k-mesh than usual, and are corrected by the change that r²SCAN shows between the two."], "by_quantity": ["birefringence: B3LYP, of the electrons alone, at long wavelengths; in size", "refractive index: B3LYP, of the electrons alone, at long wavelengths"], "in_general": "Perturbation theory gives the electronic permittivity and, except in most magnets, the Born charges. Where it can't take the ground state's functional, another stands in. Harmonic vibrations give the ions' part. Against measurements, r²SCAN's electronic permittivity was typically 5% off (HSE06's 2%), at worst 31% high or 66% low, and the top frequency 3%. Across 120 crystals, r²SCAN's static permittivity was typically 4% off below 20, and 21% above. Our DFT code gives the electrons' response and force constants. A repeat uses VASP. Our own scripts take slopes where runs give only forces or Berry phases, impose symmetry and sum rules, find the modes, and apply Gonze and Lee's formulas."}, "notes": ["Our DFT code calculated the response to a field and the vibrations at Γ by perturbation theory in B3LYP, for the relaxed crystal. The force constants come from a coarser k-mesh than usual, and are corrected by the change that r²SCAN shows between the two."], "structure": {"cell": {"a": 6.273, "c": 12.332}, "sites": [["Ca", "2c", "1/3", "2/3", 0.25], ["Ta", "2d", "1/3", "2/3", 0.75], ["Ta", "6g", 0.6442, 0, 0], ["O", "4f", "1/3", "2/3", 0.0329], ["O", "6g", 0.2433, 0, 0], ["O", "12i", 0.0551, 0.4349, 0.6555]], "relaxed_in": "B3LYP", "starting_structure": "a measured one from the Crystallography Open Database"}, "values": {"electronic_permittivity": 4.44, "static_permittivity": 41.9, "refractive_index": 2.106, "birefringence": 0.049, "lowest_optical_vibration_at_Γ_in_cm⁻¹": 63, "highest_vibration_at_Γ_without_the_longitudinal_shift_in_cm⁻¹": 895, "highest_vibration_at_Γ_with_the_longitudinal_shift_in_cm⁻¹": 905}, "notes_on_the_results": {"notes": ["Electronic permittivity ε∞, with the ions held: 4.37 in the plane of a and b and 4.57 along c, with a mean of 4.44. Well below the gap and above the vibrations, the mean gives a refractive index of 2.106, and the birefringence is 0.049, with the higher index for a field along c.", "Born charges in e, as means over directions: Ca +2.51, Ta1 +7.45 (principal values +6.26, +6.26 and +9.83), Ta2 +7.05 (principal values +6.04, +6.86 and +8.26), O1 −2.73 (principal values −3.35, −3.35 and −1.49), O2 −2.87 (principal values −5.49, −2.16 and −0.97), O3 −2.84 (principal values −5.52, −1.94 and −1.06).", "Static permittivity, with the ions free and the cell held: 36.5 in the plane of a and b and 52.6 along c, with a mean of 41.9. Of the 37.5 that the ions add to the mean, 8.84 comes from the vibration at 113 cm⁻¹ (kinetic energy 58% Ta, 22% Ca and 20% O), 8.20 from that at 167 cm⁻¹ (46% Ca, 38% O and 16% Ta) and 4.38 from that at 269 cm⁻¹ (61% O and 39% Ta). The lowest vibration that adds 0.1 or more is at 99 cm⁻¹ (96% Ta), and adds 0.13. The polar vibrations' mean frequency, weighted by what each adds and taken over inverse squares, is 157 cm⁻¹.", "Optical vibrations at Γ, without the longitudinal shift, run from 63 to 895 cm⁻¹, and number 93. The lowest one's kinetic energy is 91% Ta, and the highest one's 100% O. With the field that a long polar wave brings, the highest frequency in any direction is 905 cm⁻¹."]}, "run_times": {"this_calculation": ["Our DFT code, B3LYP DFPT Γ-point phonons with their ground state (32 atoms, 18 k-points): 23 min on 32 vCPUs (AMD EPYC).", "Our DFT code, r²SCAN DFPT Γ-point phonons with their ground state, 2 runs (32 atoms): 32 s (18 k-points) and 87 s (32 k-points) on 16 vCPUs (AMD EPYC).", "Our DFT code, B3LYP single point (32 atoms, 18 k-points): 28 s on 16 vCPUs (AMD EPYC).", "Our DFT code, B3LYP DFPT permittivity and Born charges with their ground state (32 atoms, 18 k-points): 8.4 min on 32 vCPUs (Intel Xeon).", "Together these used 18 vCPU-hours."]}}